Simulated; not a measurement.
{"material": "amorphous Hf₅₀Lu₃₉Si₁₁ oxynitride with 13% N", "nominal_atomic_percent": {"Hf": 18.55, "Lu": 14.47, "N": 8.18, "O": 54.72, "Si": 4.08}, "how_its_cells_were_made": "The learned potential PET-MAD-S 1.6 cooled 6 melts of about 97 atoms (starting temperature 4300 to 4500 K) at 95 to 99 K/ps, with its pressure corrected to DFT's, to 45% of their starting temperature, and then to 300 K in a few ps. VASP, in r²SCAN+rVV10 without spin, then relaxed each glass's atoms and volume at 0 K. Springs kept the hot anions from pairing. So fast a quench leaves more disorder than a real glass has, and the composition may really crystallise or unmix.", "cell": "Number 2 of 6. One cell's values scatter about the glass's.", "atoms_in_the_cell": {"Hf": 18, "Lu": 14, "N": 8, "O": 53, "Si": 4}, "structure": {"method": "A learned potential's quench, last relaxed in r²SCAN+rVV10 by our DFT code.", "cubic_cell_side_angstrom": 10.708, "positions_angstrom": {"Hf": [[0.43, 8.26, 5.07], [0.54, 2.7, 8.49], [10.47, 0.63, 5.18], [1.34, 6.64, 2.49], [0.46, 8.76, 10.55], [2.7, 2.32, 6.13], [8.09, 7.48, 4.63], [7.4, 10.31, 5.76], [5.37, 0.87, 0.73], [2.8, 3.63, 3.07], [3.53, 8.67, 10.16], [2.07, 9.73, 7.36], [5.75, 9.23, 2.8], [2.31, 1.01, 10.67], [4.18, 6.34, 1.18], [9.1, 8.53, 7.82], [10.48, 2.54, 1.93], [8.72, 10.44, 2.63]], "Lu": [[10.05, 5.15, 0.24], [5.62, 7.61, 7.66], [10.1, 5.02, 4.13], [6.92, 6.19, 10.09], [2.19, 10.64, 3.01], [6.91, 4.32, 2.66], [5.27, 1.71, 4.33], [8.98, 5.35, 7.66], [5.17, 0.54, 8.05], [8.05, 2.71, 10.55], [1.95, 5.39, 6.77], [5.35, 4.23, 7.47], [7.89, 9.99, 10.12], [3.59, 7.19, 4.8]], "N": [[7.65, 10.55, 7.86], [4.11, 10.59, 10.26], [9.98, 7.21, 3.35], [8.6, 1.4, 6.04], [9.25, 9.64, 4.65], [0.84, 4.59, 2.42], [8.89, 3.84, 1.65], [1.73, 9.96, 0.82]], "O": [[7.84, 5.65, 4.08], [9.83, 2.63, 4.08], [6.79, 10.16, 1.27], [8.38, 6.6, 0.9], [3.31, 5.97, 3.03], [4.15, 6.04, 6.63], [4.78, 3.53, 3.24], [0.27, 4.67, 8.01], [10.69, 0.57, 3.08], [9.83, 9.66, 9.39], [2.95, 1.74, 4.16], [1.97, 2.0, 1.8], [2.38, 7.14, 0.62], [1.8, 8.6, 9.05], [6.0, 5.67, 1.3], [1.37, 0.87, 8.98], [6.01, 2.93, 0.97], [5.36, 4.43, 9.61], [2.18, 7.98, 6.31], [7.72, 8.32, 2.76], [6.77, 2.48, 7.79], [9.41, 9.13, 1.21], [7.24, 8.2, 9.16], [5.54, 0.15, 5.92], [0.0, 9.47, 6.9], [4.16, 9.12, 8.09], [5.52, 8.06, 4.42], [4.53, 0.2, 2.62], [2.25, 4.06, 5.06], [2.53, 3.51, 7.8], [4.56, 8.34, 1.52], [7.15, 2.9, 4.32], [4.01, 2.27, 10.32], [4.67, 2.73, 6.14], [6.68, 1.06, 9.96], [7.0, 0.15, 3.72], [10.69, 7.12, 1.0], [9.73, 7.02, 8.89], [3.57, 4.36, 0.97], [1.48, 10.27, 5.14], [7.33, 8.34, 6.4], [3.21, 0.63, 7.13], [9.24, 2.09, 8.65], [8.42, 4.62, 9.64], [6.81, 5.8, 7.74], [2.0, 8.36, 3.55], [0.26, 3.0, 10.55], [9.0, 1.16, 1.16], [0.65, 1.89, 6.55], [9.0, 4.12, 5.92], [9.55, 7.1, 6.13], [1.1, 6.25, 4.85], [4.79, 7.08, 9.87]], "Si": [[8.07, 1.5, 7.68], [8.53, 2.81, 5.12], [9.16, 7.6, 1.87], [4.73, 3.61, 0.12]]}}, "density": {"method": "The volume that VASP's r²SCAN+rVV10 gave after the learned potential's quench.", "known_error": "It was 4% from the measured density (root mean square) in 45 oxide glasses and dense films.", "g_per_cm3": 9.11}, "thermal_conductivity": {"method": "Calculated by the harmonic theory of Allen and Feldman, in r²SCAN+rVV10 without spin, by our plane-wave PAW DFT code. That relaxed the cell's atoms again at its volume, to 0.003 eV/Å, and found its force constants by perturbation theory, at 500 eV and Γ. They were interpolated to 4×4×4 wavevectors, with the long-ranged forces of the Born charges. A mode's diffusivity sums its couplings to the others by the heat flux, and we gave that sum's delta function a Gaussian's standard deviation of 1.1 meV, which is four spacings of the lower half of the modes. The modes have Bose–Einstein statistics, and the structure is frozen at every temperature. Anharmonicity, the long free paths of sound waves, any electrons' heat and a film's interfaces are left out.", "known_error": "It usually reads low, and it failed its check on films. For about 55 bulk oxide glasses at room temperature, it gave a median 0.8 of the measured value, and 0.65 to 1.1 for eight in ten. About a quarter of those were measured as diffusivities, which we multiplied by our own heat capacities. For 19 oxide and nitride films the median was 0.8 too, but that range was 0.5 to 1.6, and it predicted the changes between one laboratory's films no better than assuming none. In–Zn and In–Ga–Zn oxides read 0.45 to 0.75, and no oxide of Hf or Zr could be checked. Other temperatures are nearly unchecked, and the cold values can be much lower still, as Si₃N₄'s was at 100 K.", "at_300_k_w_per_m_k": 0.764, "along_x_y_and_z_at_300_k_w_per_m_k": [0.761, 0.779, 0.752], "by_temperature_w_per_m_k": {"100 K": 0.389, "150 K": 0.529, "200 K": 0.635, "250 K": 0.71, "300 K": 0.764, "400 K": 0.83, "500 K": 0.866, "600 K": 0.887}}, "dielectric_response": {"method": "Perturbation theory in r²SCAN+rVV10 by our DFT code, on a shifted 2×2×2 mesh, with the ions' part from the harmonic modes at Γ. One soft mode can dominate that part in a cell.", "known_error": "These weren't themselves checked against measurements. In 356 oxide cells both constants were a median 2% above those of a method in VASP, whose static constant erred by about 25% against measured oxides. That one was 1.6 to 1.8 times too high for five of nine films with much La or Zr, and only 0.4 to 0.6 of the four highest measured constants, those of Nb₂O₅, SrTa₂O₆, LaLuO₃ and a bismuth borate.", "electronic_dielectric_constant": 4.42, "static_dielectric_constant": 21.0, "mean_born_charges_e": {"Hf": 4.73, "Lu": 3.79, "N": -2.88, "O": -2.43, "Si": 3.41}}, "run_times": ["r²SCAN+rVV10 relaxation, perturbation theory with a field and Allen–Feldman sums in our DFT code (97 atoms): 1,038 s on 16 vCPUs (Intel Xeon)."]}